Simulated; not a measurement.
{"material": "TaV₂ on Si(110)", "family": "metallic compounds on silicon and germanium", "design": {"semiconductor": "Si", "face": "(110)", "contact": "TaV2"}, "name": "TaV₂ on Si(110)", "semiconductor": "Si", "semiconductor_face": "(110)", "contact": "TaV2", "contact_structure": "relaxed from COD 1527465", "contact_space_group": "Fd-3m", "spin": "none, so any magnetic order is left out", "terminating_element": null, "segregated_element": null, "method": "Periodic cells of alternating semiconductor and contact, each with two interfaces and its own orientation of the contact, which takes the strain. The learned potential PET-MAD chose each cell's endings and arrangement. Our DFT code then relaxed all but the semiconductor's middle in r²SCAN (PAW, 480 eV). A barrier joins r²SCAN's Fermi level to the bulk's HSE06 band edges through the electrostatic potential in that middle, with spin–orbit coupling in the valence edge. It and the interface energy are means of the cell's two interfaces. The interface energy is against the bulk semiconductor and the strained contact, whose strain energy is the learned potential's, at the chemical potentials given, which are in the middle of any range that is left free, and against the pure element for any added atoms. That with no reservoir has each cell at the potentials that favour it least, of those that the two crystals allow. A relaxation has settled once its forces are under 0.12 eV/Å and the next step promises under 0.03 eV, or once they are under 0.35 eV/Å and two steps have gained under 0.03 eV.", "check_against_measurements": {"summary": "This method failed its comparison with measurements on such contacts. Against published barriers of 12 compound contacts on Si and Ge, half of them sputtered nitrides and most with one reading, it was 0.30 eV off (root mean square). The difference between two contacts was 0.36 eV off, which is worse than the 0.26 eV of predicting none, and had the right sign in only 7 of 18 pairs that differ by 0.2 eV or more. Three of the nitrides, including the worst miss, had an amorphous layer at the interface, which the calculation lacks, but it fails without them too. SiGe and interface energies are unchecked. So these values are this method's, and aren't known to be a real contact's.", "properties": {}}, "notes": ["every interface is clean and at 0 K; the search lets the outer 3 to 4 Å of each crystal mix, which for a reactive metal can take up most or all of the contact, as that may be only 11 Å thick", "the search is short and can miss the lowest arrangement, and the barriers have no image lowering or band bending", "the k-mesh is shifted to leave out the zone's centre, so states at a band's very edge aren't sampled; a negative barrier means that the Fermi level lies in the band, and its size is rough", "VASP supplied the band edges' small steps from the k-mesh to the true extrema, and the spin–orbit shift"], "caution": "Some of these results are doubtful; see the notes after them.", "electron_barrier_eV": 0.4, "hole_barrier_eV": 0.72, "hse06_band_gap_eV": 1.12, "interface_energy_J_per_m2": -0.04, "interface_energy_with_no_reservoir_J_per_m2": -0.01, "values_are": "means over the cells", "cells_without_a_result": 0, "barrier_standard_error_eV": 0.14, "barrier_standard_error_is": "from the 0.14 eV by which such a contact's cells usually scatter", "chemical_potentials_against_the_elements_eV": {"Si": 0.0, "Ta": -0.18, "V": -0.09}, "cells": [{"contact_face": "(110)", "contact_strains_percent": [-6.2, -6.2], "area_angstrom2": 62.8, "formula": "Si76Ta22V41", "electron_barrier_eV": 0.4, "hole_barrier_eV": 0.72, "interface_energy_J_per_m2": -0.04, "depth_of_the_deepest_atom_whose_bonding_differs_from_the_bulks_angstrom": 4.2, "k_mesh": [4, 4, 1], "largest_force_eV_per_angstrom": 0.063, "relaxation_settled": true, "thickest_mixed_layer_angstrom": 3.2, "contact_atoms": 63, "contact_atoms_over_3.6_angstrom_from_the_semiconductors": 31, "structure_from_the_learned_potential": {"lattice_angstrom": [[3.846, 5.44, 0.0], [-7.693, 5.44, 0.0], [-1.495, -2.783, 36.822]], "species": ["V", "V", "V", "V", "Si", "V", "Ta", "Ta", "V", "V", "Ta", "Ta", "Si", "V", "V", "V", "Si", "Si", "V", "Si", "V", "Si", "Ta", "Si", "Si", "Si", "Si", "Si", "Si", "Si", "Si", "Si", "Si", "Si", "Si", "Si", "Si", "Si", "Si", "Si", "Si", "Si", "Si", "Si", "Si", "Si", "Si", "Si", "Si", "Si", "Si", "Si", "Si", "Si", "Si", "Si", "Si", "Si", "Si", "Si", "Si", "Si", "Si", "Si", "Si", "Si", "Si", "Si", "Si", "Si", "Si", "Si", "Si", "Si", "Si", "Si", "Si", "Si", "Si", "Si", "Si", "Si", "Si", "Si", "Si", "Ta", "Si", "V", "Si", "Si", "Si", "Si", "Si", "Si", "Si", "V", "V", "V", "Ta", "Ta", "Ta", "V", "Ta", "V", "V", "V", "V", "Ta", "Ta", "Ta", "Ta", "V", "V", "V", "V", "V", "V", "V", "V", "Ta", "Ta", "Ta", "Ta", "V", "V", "V", "V", "V", "V", "V", "V", "Ta", "Ta", "Ta", "Ta", "V", "V", "V", "V"], "cartesian_positions_angstrom": [[-0.518, 0.832, -15.097], [-4.335, 7.731, -15.055], [-0.501, 4.941, -15.045], [-4.308, 3.51, -15.043], [-4.372, 5.623, -13.974], [-6.322, 6.976, -13.792], [-2.886, 9.684, -13.818], [1.869, 4.18, -13.813], [-2.349, 4.299, -13.728], [-0.514, 2.853, -13.729], [0.921, 6.992, -13.759], [-1.915, 7.012, -13.692], [-0.585, 0.634, -12.592], [-4.21, 3.872, -12.195], [-0.286, 4.86, -12.219], [-4.447, 7.461, -12.186], [-1.931, 2.894, -11.634], [-2.498, 5.617, -11.555], [-5.964, 5.649, -11.473], [-2.463, 8.601, -11.459], [0.571, 2.505, -11.285], [2.398, 4.162, -11.247], [-0.372, 7.089, -10.862], [-4.164, 4.942, -9.869], [0.326, 4.818, -9.858], [3.761, 5.43, -9.769], [-5.274, 7.122, -9.694], [-2.772, 7.089, -9.629], [-1.89, 1.495, -9.609], [-3.844, 9.658, -7.68], [-3.885, 3.992, -7.735], [0.06, 4.014, -7.683], [-2.023, 8.164, -7.659], [-5.669, 8.173, -7.623], [-1.913, 2.736, -7.658], [-1.945, 6.764, -5.772], [-5.73, 6.786, -5.745], [-1.926, 1.371, -5.753], [-3.858, 5.394, -5.805], [0.009, 0.052, -5.734], [0.012, 5.442, -5.793], [-3.846, 4.08, -3.846], [-3.846, 9.519, -3.846], [0.0, 4.08, -3.846], [-1.923, 8.159, -3.846], [1.923, 2.72, -3.846], [-1.923, 2.72, -3.846], [-1.923, 6.8, -1.923], [-5.77, 6.8, -1.923], [-1.923, 1.36, -1.923], [-3.846, 5.44, -1.923], [0.0, 0.0, -1.923], [0.0, 5.44, -1.923], [-3.846, 4.08, 0.0], [-3.846, 9.519, 0.0], [0.0, 4.08, 0.0], [-1.923, 8.159, 0.0], [1.923, 2.72, 0.0], [-1.923, 2.72, 0.0], [-1.923, 6.8, 1.923], [-5.77, 6.8, 1.923], [-1.923, 1.36, 1.923], [-3.846, 5.44, 1.923], [0.0, 0.0, 1.923], [0.0, 5.44, 1.923], [-3.846, 4.08, 3.846], [-3.846, 9.519, 3.846], [0.0, 4.08, 3.846], [-1.923, 8.159, 3.846], [1.923, 2.72, 3.846], [-1.923, 2.72, 3.846], [-1.902, 6.783, 5.728], [-5.782, 6.824, 5.826], [-1.935, 1.245, 5.642], [-3.862, 5.465, 5.789], [0.014, -0.033, 5.822], [-0.02, 5.37, 5.824], [-1.901, 2.688, 7.406], [-0.01, 4.059, 7.82], [-1.884, 8.284, 7.531], [-3.858, 9.552, 7.838], [-5.753, 8.127, 7.83], [-2.087, 6.521, 8.986], [1.855, 6.772, 9.333], [-3.794, 4.148, 7.768], [-2.009, 4.116, 9.583], [-5.85, 6.864, 9.867], [-0.58, 8.204, 10.163], [-0.007, 5.652, 10.208], [-3.948, 10.843, 9.933], [-3.203, 8.15, 10.385], [-1.906, 2.418, 11.408], [-2.192, 6.071, 11.396], [1.644, 3.319, 11.243], [-5.505, 4.862, 11.206], [1.889, 5.539, 12.116], [-3.919, 9.647, 12.232], [-0.07, 6.887, 12.482], [-7.282, 6.858, 12.523], [-0.515, 4.247, 12.463], [-4.409, 6.948, 12.512], [-1.984, 8.257, 12.547], [-3.447, 4.141, 12.566], [-1.963, 2.101, 13.806], [-5.819, 8.985, 13.729], [-2.008, 6.2, 13.849], [-5.846, 4.886, 13.755], [0.418, 5.537, 15.083], [-4.381, 10.99, 15.072], [-3.438, 8.276, 15.097], [-0.54, 8.269, 15.132], [-0.054, 2.829, 15.08], [-5.835, 6.917, 15.084], [-1.98, 4.176, 15.128], [-3.923, 5.549, 15.13], [-1.986, 6.231, 16.467], [-5.834, 8.954, 16.42], [-1.982, 2.141, 16.448], [-5.836, 4.87, 16.443], [-0.537, 4.196, 17.758], [-4.383, 6.921, 17.763], [-7.282, 6.9, 17.745], [-3.435, 4.181, 17.783], [-0.062, 6.907, 17.777], [-3.91, 9.629, 17.758], [-1.986, 8.272, 17.782], [1.858, 5.547, 17.755], [-5.832, 4.878, 19.096], [-1.991, 2.154, 19.099], [-1.982, 6.222, 19.106], [-5.835, 8.944, 19.072], [-0.539, 8.287, 20.454], [-4.397, 10.99, 20.412], [0.412, 5.54, 20.43], [-3.421, 8.264, 20.43], [-3.9, 5.55, 20.442], [-0.078, 2.822, 20.418], [-5.842, 6.92, 20.384], [-1.984, 4.177, 20.444]]}, "structure_relaxed_in_r2scan": {"lattice_angstrom": [[3.846, 5.44, 0.0], [-7.693, 5.44, 0.0], [-1.496, -2.804, 36.876]], "species": ["V", "V", "V", "V", "Si", "V", "Ta", "Ta", "V", "V", "Ta", "Ta", "Si", "V", "V", "V", "Si", "Si", "V", "Si", "V", "Si", "Ta", "Si", "Si", "Si", "Si", "Si", "Si", "Si", "Si", "Si", "Si", "Si", "Si", "Si", "Si", "Si", "Si", "Si", "Si", "Si", "Si", "Si", "Si", "Si", "Si", "Si", "Si", "Si", "Si", "Si", "Si", "Si", "Si", "Si", "Si", "Si", "Si", "Si", "Si", "Si", "Si", "Si", "Si", "Si", "Si", "Si", "Si", "Si", "Si", "Si", "Si", "Si", "Si", "Si", "Si", "Si", "Si", "Si", "Si", "Si", "Si", "Si", "Si", "Ta", "Si", "V", "Si", "Si", "Si", "Si", "Si", "Si", "Si", "V", "V", "V", "Ta", "Ta", "Ta", "V", "Ta", "V", "V", "V", "V", "Ta", "Ta", "Ta", "Ta", "V", "V", "V", "V", "V", "V", "V", "V", "Ta", "Ta", "Ta", "Ta", "V", "V", "V", "V", "V", "V", "V", "V", "Ta", "Ta", "Ta", "Ta", "V", "V", "V", "V"], "cartesian_positions_angstrom": [[-0.509, 0.834, -15.117], [-4.314, 7.734, -15.06], [-0.481, 4.96, -15.055], [-4.321, 3.506, -15.037], [-4.383, 5.624, -13.996], [-6.306, 6.989, -13.8], [-2.892, 9.692, -13.816], [1.876, 4.199, -13.839], [-2.357, 4.308, -13.753], [-0.519, 2.873, -13.737], [0.93, 6.984, -13.77], [-1.899, 7.026, -13.712], [-0.569, 0.646, -12.604], [-4.205, 3.931, -12.162], [-0.291, 4.876, -12.226], [-4.427, 7.441, -12.217], [-1.914, 2.864, -11.623], [-2.517, 5.662, -11.541], [-5.963, 5.683, -11.477], [-2.472, 8.625, -11.449], [0.616, 2.534, -11.308], [2.41, 4.171, -11.267], [-0.364, 7.114, -10.825], [-4.147, 4.926, -9.865], [0.351, 4.855, -9.854], [3.768, 5.409, -9.786], [-5.241, 7.126, -9.707], [-2.779, 7.086, -9.606], [-1.87, 1.473, -9.604], [-3.852, 9.649, -7.684], [-3.895, 3.995, -7.724], [0.045, 4.02, -7.688], [-2.027, 8.147, -7.627], [-5.682, 8.166, -7.63], [-1.927, 2.734, -7.658], [-1.951, 6.754, -5.751], [-5.738, 6.79, -5.742], [-1.928, 1.371, -5.754], [-3.869, 5.391, -5.794], [0.006, 0.048, -5.737], [0.009, 5.436, -5.792], [-3.846, 4.08, -3.846], [-3.846, 9.519, -3.846], [0.0, 4.08, -3.846], [-1.923, 8.159, -3.846], [1.923, 2.72, -3.846], [-1.923, 2.72, -3.846], [-1.923, 6.8, -1.923], [-5.77, 6.8, -1.923], [-1.923, 1.36, -1.923], [-3.846, 5.44, -1.923], [0.0, 0.0, -1.923], [0.0, 5.44, -1.923], [-3.846, 4.08, 0.0], [-3.846, 9.519, 0.0], [0.0, 4.08, 0.0], [-1.923, 8.159, 0.0], [1.923, 2.72, 0.0], [-1.923, 2.72, 0.0], [-1.923, 6.8, 1.923], [-5.77, 6.8, 1.923], [-1.923, 1.36, 1.923], [-3.846, 5.44, 1.923], [0.0, 0.0, 1.923], [0.0, 5.44, 1.923], [-3.846, 4.08, 3.846], [-3.846, 9.519, 3.846], [0.0, 4.08, 3.846], [-1.923, 8.159, 3.846], [1.923, 2.72, 3.846], [-1.923, 2.72, 3.846], [-1.91, 6.792, 5.718], [-5.765, 6.824, 5.816], [-1.93, 1.249, 5.624], [-3.852, 5.453, 5.806], [0.021, -0.026, 5.824], [-0.015, 5.39, 5.813], [-1.832, 2.72, 7.358], [0.03, 4.082, 7.779], [-1.86, 8.297, 7.51], [-3.832, 9.564, 7.854], [-5.748, 8.14, 7.808], [-2.075, 6.549, 8.998], [1.817, 6.792, 9.254], [-3.768, 4.148, 7.785], [-1.973, 4.11, 9.575], [-5.84, 6.902, 9.881], [-0.612, 8.206, 10.17], [-0.01, 5.675, 10.217], [-3.99, 10.852, 9.966], [-3.334, 8.072, 10.395], [-1.96, 2.398, 11.381], [-2.2, 6.074, 11.382], [1.682, 3.362, 11.248], [-5.494, 4.865, 11.19], [1.873, 5.548, 12.238], [-3.903, 9.649, 12.261], [-0.093, 6.896, 12.507], [-7.272, 6.848, 12.432], [-0.529, 4.221, 12.462], [-4.425, 6.917, 12.539], [-1.99, 8.246, 12.539], [-3.443, 4.14, 12.577], [-1.943, 2.122, 13.804], [-5.828, 8.955, 13.734], [-2.026, 6.163, 13.866], [-5.84, 4.872, 13.778], [0.442, 5.535, 15.081], [-4.389, 10.966, 15.054], [-3.432, 8.274, 15.097], [-0.548, 8.232, 15.129], [-0.043, 2.816, 15.083], [-5.838, 6.9, 15.087], [-1.982, 4.16, 15.147], [-3.924, 5.528, 15.145], [-1.981, 6.212, 16.484], [-5.832, 8.941, 16.434], [-1.973, 2.125, 16.46], [-5.843, 4.858, 16.456], [-0.54, 4.172, 17.786], [-4.389, 6.898, 17.785], [-7.271, 6.897, 17.768], [-3.424, 4.174, 17.805], [-0.061, 6.894, 17.799], [-3.91, 9.62, 17.775], [-1.985, 8.26, 17.805], [1.863, 5.537, 17.776], [-5.834, 4.863, 19.128], [-1.985, 2.128, 19.129], [-1.977, 6.218, 19.142], [-5.83, 8.938, 19.111], [-0.547, 8.262, 20.489], [-4.399, 10.965, 20.462], [0.416, 5.545, 20.485], [-3.416, 8.258, 20.467], [-3.894, 5.539, 20.47], [-0.073, 2.811, 20.452], [-5.838, 6.904, 20.42], [-1.979, 4.16, 20.47]]}}], "notes_on_the_results": {"notes": ["in its cell the two crystals have mixed, so the interface isn't abrupt: the barrier there is that of the mixed layer found, and not of the contact's own crystal and face, and the interface energy includes the heat of that reaction, as far as this thin cell and short search let it go"]}, "run_times": ["structure search with the learned potential PET-MAD (139 atoms): 645 s on 16 vCPUs (AMD EPYC).", "r²SCAN relaxation in our DFT code (139 atoms): 122 s on 16 vCPUs (AMD EPYC).", "r²SCAN single point in our DFT code (139 atoms): 854 s on 16 vCPUs (AMD EPYC)."]}